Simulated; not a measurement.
{"formula": "HfZr4Co5", "space_group": "P4/mmm", "property": "orbital make-up of the electronic states", "method": {"name": "r²SCAN, with Löwdin's projections of the states", "program": "our DFT code", "known_error": "In our tests on 61 crystals, our DFT code and VASP agreed within 0.05 eV on a centre and 1 point on a share nine times in ten, but another choice of orbitals often changes a share by 10 to 60% of itself, and typically moves a centre by 0.1 eV, or by 0.3 for an early metal's d and 0.7 for a metal's p."}, "notes": ["Our DFT code projects the states on free atoms' orbitals, made orthogonal by Löwdin's method, and our own script averages over energy, so counts and shares are approximate.", "A shell's centre is the mean energy of the middle 80% of its filled states, over all its element's atoms, and its marks are the means around their 10% and 90% points. Its count includes its share of the bonds, so a formally empty shell has one too.", "Energies are from the Fermi level, and states are counted down to −12 eV, or −17 for Hf 5d and Zr 4d. A shell may have gaps between its marks, so its centre is a mean and needn't be a level. Weight in a distant band can pull a mark far out, and the centre too.", "Densities of states are of both spins, and are converged to about 5%, except beside narrow peaks and in dips. Those at the Fermi level are averaged over about 0.1 eV, so beside a steep edge they take in its tail.", "The rest of the states lies in shells that aren't named, such as most elements' outer s, or in no orbital, as between the atoms. Most metals' empty p shells aren't projected on, so their neighbours' counts and shares take in part of that weight.", "These states are calculated without spin–orbit coupling, which would split Hf 5d.", "The remaining notes are on the crystal's structure and ground state.", "r²SCAN puts the magnetic metals Cr, Fe and Co too low in energy beside many of their compounds, so one that has been made can seem unstable, most of all where that element is among its competing phases.", "r²SCAN can give a metal moments that are too large, or that the real one lacks, and can choose the wrong order."], "values": {"filled_shells": {"Hf 5d": {"electrons_per_atom": 3.2, "centre_eV": -2.57, "lower_mark_eV": -4.4, "upper_mark_eV": -0.7}, "Zr 4d": {"electrons_per_atom": 3.2, "centre_eV": -2.42, "lower_mark_eV": -4.2, "upper_mark_eV": -0.6}, "Co 3d": {"electrons_per_atom": 7.7, "centre_eV": -2.46, "lower_mark_eV": -3.8, "upper_mark_eV": -1.3}}, "states_at_the_fermi_level_per_eV_per_atom": 0.5, "mean_states_per_eV_per_atom_in_ranges_from_the_fermi_level": {"−1.5 to 0 eV": 0.81, "−0.3 to 0 eV": 0.49, "0 to 0.3 eV": 0.58, "0 to 1.5 eV": 0.96}, "shares_at_the_fermi_level_percent": {"Zr 4d": 54, "Co 3d": 18, "Hf 5d": 10, "the rest": 18}, "states_at_the_fermi_level_per_eV_per_atom_of_its_element": {"Hf 5d": 0.5, "Zr 4d": 0.68, "Co 3d": 0.18}}, "structure": {"cell": {"a": 3.201, "c": 15.995}, "sites": [["Hf", "1a", 0, 0, 0], ["Zr", "2g", 0, 0, 0.1989], ["Zr", "2g", 0, 0, 0.3997], ["Co", "1d", 0.5, 0.5, 0.5], ["Co", "2h", 0.5, 0.5, 0.0973], ["Co", "2h", 0.5, 0.5, 0.2989]], "relaxed_in": "r²SCAN", "starting_structure": "a calculated one from the Alexandria database"}, "ground_state": {"method": "r²SCAN", "program": "our DFT code", "energy_above_hull_meV_per_atom": 1, "magnetic_order": "ferromagnetic"}, "notes_on_the_results": {"notes": ["Within 1.5 eV of the Fermi level the density of states, per eV and atom and averaged over about 0.1 eV, is highest (2.08) at −1.45 eV. Within 1.5 eV of the Fermi level it is lowest (0.46) at +0.90 eV."]}, "run_times": {"this_property": ["Our DFT code, r²SCAN single point with density of states (10 atoms, 363 k-points, 2,000-point k-mesh for the density of states, spin-polarised): 39 s on 16 vCPUs (AMD EPYC)."]}}